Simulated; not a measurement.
{"formula": "Mg4TiN4", "space_group": "P-1", "property": "electric field gradients and quadrupole couplings", "method": {"name": "r²SCAN", "program": "dft", "known_error": "In our tests on 74 crystals, 83 quadrupole couplings of various elements lay typically 10% from the measured ones, and within 25% four times in five, though small ones can be far off."}, "notes": ["The gradients are for atoms at rest. Vzz is the tensor's principal value of largest size. A coupling is the size of eQVzz/h, for the isotope's tabulated quadrupole moment Q (Stone, IAEA, INDC(NDS)-0833, 2021). A site's number counts its element's sites in the structure's order.", "The remaining notes are on the crystal's structure and ground state.", "The gap in r²SCAN is typically 20 to 30% too narrow, by our tests."], "caution": "Some of these results are doubtful; see the notes after them.", "structure": {"cell": {"a": 5.424, "b": 5.443, "c": 8.218, "alpha": 70.68, "beta": 83.59, "gamma": 68.87}, "sites": [["Mg", "2i", 0.2267, 0.3235, 0.2957], ["Mg", "2i", 0.2366, 0.5549, 0.9259], ["Mg", "2i", 0.242, 0.9793, 0.0867], ["Mg", "2i", 0.2548, 0.7401, 0.5028], ["Ti", "2i", 0.2222, 0.1072, 0.7301], ["N", "2i", 0.0063, 0.9148, 0.696], ["N", "2i", 0.01, 0.309, 0.8792], ["N", "2i", 0.3404, 0.3196, 0.5267], ["N", "2i", 0.4929, 0.8088, 0.8915]], "relaxed_in": "r²SCAN", "starting_structure": "a calculated one from the Materials Project"}, "values": {"sites": {"Mg1": {"Vzz_1e21_V_per_m2": -1.89, "asymmetry": 0.22, "isotope": "25Mg", "quadrupole_coupling_size_MHz": 9.1, "highest_NQR_line_MHz": 2.7}, "Mg2": {"Vzz_1e21_V_per_m2": 1.28, "asymmetry": 0.17, "isotope": "25Mg", "quadrupole_coupling_size_MHz": 6.18, "highest_NQR_line_MHz": 1.84}, "Mg3": {"Vzz_1e21_V_per_m2": 1.49, "asymmetry": 0.63, "isotope": "25Mg", "quadrupole_coupling_size_MHz": 7.15, "highest_NQR_line_MHz": 2.01}, "Mg4": {"Vzz_1e21_V_per_m2": -1.98, "asymmetry": 0.67, "isotope": "25Mg", "quadrupole_coupling_size_MHz": 9.53, "highest_NQR_line_MHz": 2.67}, "Ti": {"Vzz_1e21_V_per_m2": -5.54, "asymmetry": 0.31, "isotope": "49Ti", "quadrupole_coupling_size_MHz": 33.1, "highest_NQR_line_MHz": 7.02}, "N1": {"Vzz_1e21_V_per_m2": 1.98, "asymmetry": 0.76, "Vzz_axis": "at 90° to its shortest bond (to Ti)", "isotope": "14N", "quadrupole_coupling_size_MHz": 0.979, "highest_NQR_line_MHz": 0.921}, "N2": {"Vzz_1e21_V_per_m2": 1.87, "asymmetry": 0.87, "Vzz_axis": "at 89° to its shortest bond (to Ti)", "isotope": "14N", "quadrupole_coupling_size_MHz": 0.923, "highest_NQR_line_MHz": 0.894}, "N3": {"Vzz_1e21_V_per_m2": -2.04, "asymmetry": 0.13, "Vzz_axis": "at 17° to its shortest bond (to Ti)", "isotope": "14N", "quadrupole_coupling_size_MHz": 1.01, "highest_NQR_line_MHz": 0.789}, "N4": {"Vzz_1e21_V_per_m2": -1.89, "asymmetry": 0.17, "Vzz_axis": "at 27° to its shortest bond (to Ti)", "isotope": "14N", "quadrupole_coupling_size_MHz": 0.932, "highest_NQR_line_MHz": 0.738}}}, "ground_state": {"method": "r²SCAN", "program": "dft", "energy_above_hull_meV_per_atom": 34, "magnetic_order": "none"}, "notes_on_the_results": {"notes": ["By Löwdin's projections, N1's p orbital along the axis of Vzz holds 1.60 electrons, and the two across it 1.61 each on average; N3's p orbital along the axis of Vzz holds 1.57 electrons, and the two across it 1.59 each on average; N4's p orbital along the axis of Vzz holds 1.61 electrons, and the two across it 1.61 each on average. These counts move charge from anions to cations, so they compare only between sites with like neighbours, and to about 0.03 electron. In our tests an imbalance of under 0.2 electron followed the gradient poorly.", "Where the asymmetry is near 1, Vzz's sign and axis say little."]}, "run_times": {"this_property": ["r²SCAN single point with electric field gradients (18 atoms, 196 k-points): 8 s on 16 vCPUs (AMD EPYC).", "r²SCAN single point (18 atoms, 196 k-points): 13 s on 16 vCPUs (AMD EPYC).", "Together these used 5.6 vCPU-minutes."]}}